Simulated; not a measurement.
{"formula": "LaRhH2", "space_group": "P4/mmm", "property": "orbital make-up of the electronic states", "method": {"name": "r²SCAN, with Löwdin's projections of the states", "program": "our DFT code", "known_error": "In our tests on 61 crystals, our DFT code and VASP agreed within 0.05 eV on a centre and 1 point on a share nine times in ten, but another choice of orbitals often changes a share by 10 to 60% of itself, and typically moves a centre by 0.1 eV, or by 0.3 for an early metal's d and 0.7 for a metal's p."}, "notes": ["Our DFT code projects the states on free atoms' orbitals, made orthogonal by Löwdin's method, and our own script averages over energy, so counts and shares are approximate.", "A shell's centre is the mean energy of the middle 80% of its filled states, over all its element's atoms, and its marks are the means around their 10% and 90% points. Its count includes its share of the bonds, so a formally empty shell has one too.", "Energies are from the Fermi level, and states are counted down to −12 eV, or −17 for La 5d. A shell may have gaps between its marks, so its centre is a mean and needn't be a level. Weight in a distant band can pull a mark far out, and the centre too.", "Densities of states are of both spins, and are converged to about 5%, except beside narrow peaks and in dips. Those at the Fermi level are averaged over about 0.1 eV, so beside a steep edge they take in its tail.", "The rest of the states lies in shells that aren't named, such as most elements' outer s, or in no orbital, as between the atoms. Most metals' empty p shells aren't projected on, so their neighbours' counts and shares take in part of that weight.", "The d shell of La is wide enough to take in part of the neighbours' states, so its weight in the filled states and at the Fermi level can be too high.", "The f shell of La is empty in the free atom, so its count is mixed in from other states, and its weight in the filled states and at the Fermi level depends much on the projection."], "values": {"filled_shells": {"La 5d": {"electrons_per_atom": 2.0, "centre_eV": -3.24, "lower_mark_eV": -7.0, "upper_mark_eV": -0.4}, "La 4f": {"electrons_per_atom": 0.2, "centre_eV": -2.48, "lower_mark_eV": -6.2, "upper_mark_eV": -0.4}, "Rh 4d": {"electrons_per_atom": 8.4, "centre_eV": -2.56, "lower_mark_eV": -4.9, "upper_mark_eV": -1.2}, "H 1s": {"electrons_per_atom": 1.1, "centre_eV": -6.41, "lower_mark_eV": -7.7, "upper_mark_eV": -4.1}}, "states_at_the_fermi_level_per_eV_per_atom": 0.35, "mean_states_per_eV_per_atom_in_ranges_from_the_fermi_level": {"−1.5 to 0 eV": 0.34, "−0.3 to 0 eV": 0.33, "0 to 0.3 eV": 0.38, "0 to 1.5 eV": 0.61}, "shares_at_the_fermi_level_percent": {"La 5d": 50, "Rh 4d": 30, "La 4f": 5, "H 1s": 5, "the rest": 11}, "states_at_the_fermi_level_per_eV_per_atom_of_its_element": {"La 5d": 0.7, "La 4f": 0.071, "Rh 4d": 0.42, "H 1s": 0.033}}, "structure": {"cell": {"a": 3.706, "c": 3.824}, "sites": [["La", "1a", 0, 0, 0], ["Rh", "1d", 0.5, 0.5, 0.5], ["H", "2e", 0, 0.5, 0.5]], "relaxed_in": "r²SCAN", "starting_structure": "a calculated one, made by putting other elements into a structure from the Materials Project or the Crystallography Open Database and relaxing it with the learned potential PET-OMat"}, "ground_state": {"method": "r²SCAN", "program": "our DFT code", "energy_above_hull_meV_per_atom": 31, "magnetic_order": "none"}, "notes_on_the_results": {"notes": ["Within 1.5 eV of the Fermi level the density of states, per eV and atom and averaged over about 0.1 eV, is highest (1.11) at the upper end of that range. Within 1.5 eV of the Fermi level it is lowest (0.26) at −0.70 eV."]}, "run_times": {"this_property": ["Our DFT code, r²SCAN single point with density of states (4 atoms, 900 k-points, 5,508-point k-mesh for the density of states): 11 s on 4 vCPUs (Intel Xeon)."]}}